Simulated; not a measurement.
{"material": "AuSn on CdS(10-10)", "family": "metallic compounds on III–V and II–VI semiconductors", "design": {"semiconductor": "CdS", "face": "(10-10)", "contact": "AuSn"}, "name": "AuSn on CdS(10-10)", "semiconductor": "CdS", "semiconductor_face": "(10-10)", "contact": "AuSn", "contact_structure": "relaxed from COD 1510301", "contact_space_group": "P6_3/mmc", "spin": "none, so any magnetic order is left out", "terminating_element": null, "segregated_element": null, "method": "Periodic cells of alternating semiconductor and contact, each with two interfaces and its own orientation of the contact, which takes the strain. The learned potential PET-MAD chose each cell's endings and arrangement. Our DFT code then relaxed all but the semiconductor's middle in r²SCAN (PAW, 480 eV). A barrier joins r²SCAN's Fermi level to the bulk's HSE06 band edges through the electrostatic potential in that middle, with spin–orbit coupling in the valence edge. It and the interface energy are means of the cell's two interfaces. The interface energy is against the bulk semiconductor and the strained contact, whose strain energy is the learned potential's, at the chemical potentials given, which are in the middle of any range that is left free, and against the pure element for any added atoms. That with no reservoir has each cell at the potentials that favour it least, of those that the two crystals allow. A relaxation has settled once its forces are under 0.12 eV/Å and the next step promises under 0.03 eV, or once they are under 0.35 eV/Å and two steps have gained under 0.03 eV.", "check_against_measurements": {"summary": "This method failed its comparison with measurements on such contacts. Against 47 published barriers of cleanly laid contacts on III–V crystals, nearly all pure metals and two on an antimony-covered face, it was 0.30 eV off (root mean square), and 0.19 eV too low on average. The difference between two contacts on one crystal was 0.22 eV off, which is worse than the 0.17 eV of predicting none, though the difference between two semiconductors under one metal did beat that. These compounds, the ordered alloys and interface energies are unchecked. So these values are this method's, and aren't known to be a real contact's.", "properties": {}}, "notes": ["with one cell, the barrier is that of the arrangement found, and another search could give a different one", "every interface is clean and at 0 K; the search lets the outer 3 to 4 Å of each crystal mix, which for a reactive metal can take up most or all of the contact, as that may be only 11 Å thick", "the search is short and can miss the lowest arrangement, and the barriers have no image lowering or band bending", "the k-mesh is shifted to leave out the zone's centre, so states at a band's very edge aren't sampled; a negative barrier means that the Fermi level lies in the band, and its size is rough", "VASP supplied the band edges' small steps from the k-mesh to the true extrema, and the spin–orbit shift", "the comparison with measurements above has no II–VI crystal; in a separate one, electron barriers on ZnS, ZnTe and CdTe were nearly 0.4 eV too low"], "electron_barrier_eV": 0.32, "hole_barrier_eV": 1.84, "hse06_band_gap_eV": 2.16, "interface_energy_J_per_m2": 0.53, "interface_energy_with_no_reservoir_J_per_m2": 0.59, "values_are": "means over the cells", "cells_without_a_result": 0, "barrier_standard_error_eV": 0.14, "barrier_standard_error_is": "from the 0.14 eV by which such a contact's cells usually scatter", "chemical_potentials_against_the_elements_eV": {"Cd": -0.81, "S": -0.81, "Au": -0.19, "Sn": -0.19}, "cells": [{"contact_face": "(10-11)", "contact_strains_percent": [0.3, -4.2], "area_angstrom2": 113.1, "formula": "Au36Cd56S56Sn40", "electron_barrier_eV": 0.32, "hole_barrier_eV": 1.84, "interface_energy_J_per_m2": 0.53, "k_mesh": [4, 2, 1], "largest_force_eV_per_angstrom": 0.053, "relaxation_settled": true, "thickest_mixed_layer_angstrom": 0.0, "contact_atoms": 76, "contact_atoms_over_3.6_angstrom_from_the_semiconductors": 56, "structure_from_the_learned_potential": {"lattice_angstrom": [[8.341, 0.0, 0.0], [0.0, 13.555, 0.0], [0.033, 3.11, 40.987]], "species": ["Sn", "Sn", "Sn", "Sn", "Au", "Au", "Au", "Au", "Sn", "Sn", "Sn", "Sn", "Au", "Au", "Au", "Au", "Sn", "Sn", "Sn", "Sn", "Cd", "Cd", "Cd", "Cd", "S", "S", "S", "S", "S", "S", "S", "S", "Cd", "Cd", "Cd", "Cd", "S", "S", "S", "S", "Cd", "Cd", "Cd", "Cd", "Cd", "S", "Cd", "S", "Cd", "S", "Cd", "S", "Cd", "S", "Cd", "S", "Cd", "S", "Cd", "S", "Cd", "S", "Cd", "S", "Cd", "S", "Cd", "S", "Cd", "S", "Cd", "S", "Cd", "S", "Cd", "S", "Cd", "S", "Cd", "S", "Cd", "S", "Cd", "S", "Cd", "S", "Cd", "S", "Cd", "S", "Cd", "S", "Cd", "S", "Cd", "S", "Cd", "S", "Cd", "S", "Cd", "S", "Cd", "S", "Cd", "S", "Cd", "S", "Cd", "Cd", "Cd", "Cd", "S", "S", "S", "S", "S", "S", "S", "Cd", "Cd", "S", "Cd", "Cd", "Cd", "Cd", "Cd", "Cd", "S", "S", "S", "S", "Sn", "Sn", "Sn", "Sn", "Au", "Au", "Au", "Au", "Sn", "Sn", "Sn", "Sn", "Au", "Au", "Au", "Au", "Sn", "Sn", "Sn", "Sn", "Au", "Au", "Au", "Au", "Sn", "Sn", "Sn", "Sn", "Au", "Au", "Au", "Au", "Sn", "Sn", "Sn", "Sn", "Au", "Au", "Au", "Au", "Sn", "Sn", "Sn", "Sn", "Au", "Au", "Au", "Au", "Sn", "Sn", "Sn", "Sn", "Au", "Au", "Au", "Au"], "cartesian_positions_angstrom": [[5.251, 8.146, -16.901], [1.081, 8.146, -16.901], [7.27, 1.371, -16.904], [3.1, 1.371, -16.904], [1.084, 10.583, -15.489], [5.254, 10.583, -15.489], [3.083, 3.804, -15.49], [7.254, 3.805, -15.49], [5.224, 13.104, -14.435], [1.054, 13.104, -14.435], [3.107, 6.325, -14.433], [7.278, 6.325, -14.433], [5.219, 7.978, -13.932], [1.049, 7.978, -13.932], [3.112, 1.203, -13.935], [7.282, 1.203, -13.934], [5.11, 3.099, -13.709], [0.939, 3.1, -13.709], [3.227, 9.876, -13.711], [7.397, 9.876, -13.711], [4.346, 6.855, -11.522], [0.175, 6.855, -11.522], [3.992, 0.083, -11.527], [8.163, 0.083, -11.527], [4.423, 4.243, -11.427], [0.253, 4.243, -11.428], [3.909, 11.024, -11.432], [8.079, 11.023, -11.432], [2.237, 7.61, -10.227], [6.407, 7.61, -10.227], [6.099, 0.83, -10.225], [1.928, 0.829, -10.225], [6.488, 3.358, -10.184], [2.317, 3.358, -10.185], [1.843, 10.138, -10.19], [6.013, 10.138, -10.191], [2.005, 10.995, -7.818], [6.333, 4.219, -7.815], [2.163, 4.219, -7.815], [6.175, 10.995, -7.818], [2.131, 6.778, -7.808], [6.205, -0.002, -7.807], [6.302, 6.778, -7.808], [2.035, -0.002, -7.807], [4.095, 10.164, -6.602], [4.214, 7.611, -6.624], [4.243, 3.386, -6.601], [4.123, 0.833, -6.624], [-0.076, 10.164, -6.602], [0.043, 7.611, -6.624], [0.073, 3.386, -6.602], [-0.048, 0.832, -6.624], [0.0, 0.003, -4.214], [0.0, 11.004, -4.214], [0.0, 6.781, -4.214], [0.0, 4.226, -4.214], [4.17, 0.003, -4.214], [4.17, 11.004, -4.214], [4.17, 6.781, -4.214], [4.17, 4.226, -4.214], [6.256, 10.169, -3.01], [6.256, 7.615, -3.01], [6.256, 3.392, -3.01], [6.256, 0.837, -3.01], [2.085, 10.169, -3.01], [2.085, 7.615, -3.01], [2.085, 3.392, -3.01], [2.085, 0.837, -3.01], [2.085, 0.003, -0.602], [2.085, 11.004, -0.602], [2.085, 6.781, -0.602], [2.085, 4.226, -0.602], [6.256, 0.003, -0.602], [6.256, 11.004, -0.602], [6.256, 6.781, -0.602], [6.256, 4.226, -0.602], [0.0, 10.169, 0.602], [0.0, 7.615, 0.602], [0.0, 3.392, 0.602], [0.0, 0.837, 0.602], [4.17, 10.169, 0.602], [4.17, 7.615, 0.602], [4.17, 3.392, 0.602], [4.17, 0.837, 0.602], [4.17, 0.003, 3.01], [4.17, 11.004, 3.01], [4.17, 6.781, 3.01], [4.17, 4.226, 3.01], [0.0, 0.003, 3.01], [0.0, 11.004, 3.01], [0.0, 6.781, 3.01], [0.0, 4.226, 3.01], [2.085, 10.169, 4.214], [2.085, 7.615, 4.214], [2.085, 3.392, 4.214], [2.085, 0.837, 4.214], [6.256, 10.169, 4.214], [6.256, 7.615, 4.214], [6.256, 3.392, 4.214], [6.256, 0.837, 4.214], [6.33, -0.009, 6.598], [6.329, 10.988, 6.625], [6.179, 6.768, 6.598], [6.186, 4.211, 6.627], [2.16, -0.009, 6.598], [2.158, 10.988, 6.625], [2.008, 6.768, 6.598], [2.016, 4.211, 6.626], [0.075, 10.136, 7.789], [4.246, 10.136, 7.789], [4.1, 3.363, 7.794], [8.27, 3.363, 7.794], [0.08, 0.812, 7.824], [4.25, 0.812, 7.824], [8.259, 7.586, 7.828], [4.089, 7.586, 7.828], [4.418, 10.954, 10.211], [0.248, 10.954, 10.211], [3.926, 4.177, 10.219], [0.209, 13.495, 10.196], [4.379, 13.495, 10.196], [8.097, 4.177, 10.219], [8.13, 6.717, 10.203], [3.959, 6.717, 10.203], [6.513, 10.138, 11.414], [6.001, 3.353, 11.422], [1.831, 3.353, 11.422], [2.343, 10.138, 11.414], [2.327, 0.749, 11.441], [6.498, 0.749, 11.441], [1.84, 7.534, 11.444], [6.01, 7.534, 11.444], [3.078, 1.446, 13.893], [7.248, 1.446, 13.893], [1.113, 8.242, 13.89], [5.283, 8.242, 13.89], [7.342, 10.152, 14.076], [3.172, 10.151, 14.076], [5.174, 3.355, 14.082], [1.004, 3.355, 14.082], [5.253, 11.81, 14.458], [1.082, 11.81, 14.458], [7.264, 5.011, 14.468], [3.094, 5.011, 14.468], [3.12, 7.494, 15.645], [7.29, 7.494, 15.645], [1.083, 0.724, 15.669], [5.253, 0.724, 15.669], [7.374, 9.982, 16.984], [3.203, 9.981, 16.984], [5.196, 3.206, 16.998], [1.026, 3.206, 16.998], [7.264, 5.097, 17.329], [3.093, 5.097, 17.329], [1.131, 11.872, 17.323], [5.301, 11.872, 17.323], [5.19, 7.006, 17.626], [1.019, 7.006, 17.626], [7.368, 0.226, 17.638], [3.198, 0.226, 17.639], [1.103, 9.54, 18.943], [5.274, 9.54, 18.943], [3.121, 2.766, 18.954], [7.291, 2.766, 18.954], [7.32, 5.33, 20.202], [3.15, 5.33, 20.202], [1.088, 12.102, 20.2], [5.259, 12.102, 20.199], [1.08, 7.239, 20.546], [5.25, 7.238, 20.546], [3.158, 0.458, 20.55], [7.328, 0.458, 20.55], [7.342, 9.139, 20.889], [3.172, 9.139, 20.889], [1.06, 2.36, 20.894], [5.23, 2.36, 20.894], [3.19, 11.699, 22.135], [7.36, 11.7, 22.135], [5.216, 4.925, 22.134], [1.045, 4.925, 22.134], [1.091, 7.432, 23.494], [5.262, 7.432, 23.494], [3.157, 0.652, 23.496], [7.327, 0.652, 23.496], [3.206, 9.346, 23.748], [7.376, 9.346, 23.748], [5.213, 2.57, 23.748], [1.043, 2.57, 23.748]]}, "structure_relaxed_in_r2scan": {"lattice_angstrom": [[8.341, 0.0, 0.0], [0.0, 13.555, 0.0], [0.035, 3.175, 40.946]], "species": ["Sn", "Sn", "Sn", "Sn", "Au", "Au", "Au", "Au", "Sn", "Sn", "Sn", "Sn", "Au", "Au", "Au", "Au", "Sn", "Sn", "Sn", "Sn", "Cd", "Cd", "Cd", "Cd", "S", "S", "S", "S", "S", "S", "S", "S", "Cd", "Cd", "Cd", "Cd", "S", "S", "S", "S", "Cd", "Cd", "Cd", "Cd", "Cd", "S", "Cd", "S", "Cd", "S", "Cd", "S", "Cd", "S", "Cd", "S", "Cd", "S", "Cd", "S", "Cd", "S", "Cd", "S", "Cd", "S", "Cd", "S", "Cd", "S", "Cd", "S", "Cd", "S", "Cd", "S", "Cd", "S", "Cd", "S", "Cd", "S", "Cd", "S", "Cd", "S", "Cd", "S", "Cd", "S", "Cd", "S", "Cd", "S", "Cd", "S", "Cd", "S", "Cd", "S", "Cd", "S", "Cd", "S", "Cd", "S", "Cd", "S", "Cd", "Cd", "Cd", "Cd", "S", "S", "S", "S", "S", "S", "S", "Cd", "Cd", "S", "Cd", "Cd", "Cd", "Cd", "Cd", "Cd", "S", "S", "S", "S", "Sn", "Sn", "Sn", "Sn", "Au", "Au", "Au", "Au", "Sn", "Sn", "Sn", "Sn", "Au", "Au", "Au", "Au", "Sn", "Sn", "Sn", "Sn", "Au", "Au", "Au", "Au", "Sn", "Sn", "Sn", "Sn", "Au", "Au", "Au", "Au", "Sn", "Sn", "Sn", "Sn", "Au", "Au", "Au", "Au", "Sn", "Sn", "Sn", "Sn", "Au", "Au", "Au", "Au", "Sn", "Sn", "Sn", "Sn", "Au", "Au", "Au", "Au"], "cartesian_positions_angstrom": [[5.253, 8.061, -16.892], [1.083, 8.061, -16.892], [7.251, 1.284, -16.891], [3.081, 1.284, -16.891], [1.037, 10.543, -15.496], [5.208, 10.543, -15.496], [3.126, 3.768, -15.494], [7.297, 3.768, -15.494], [5.293, 13.053, -14.379], [1.123, 13.053, -14.379], [3.046, 6.279, -14.382], [7.216, 6.279, -14.382], [5.159, 8.004, -14.003], [0.988, 8.004, -14.003], [3.181, 1.225, -14.008], [7.351, 1.225, -14.008], [5.156, 3.145, -13.684], [0.985, 3.145, -13.684], [3.182, 9.923, -13.683], [7.352, 9.923, -13.683], [4.389, 6.876, -11.56], [0.219, 6.876, -11.56], [3.947, 0.1, -11.562], [8.117, 0.099, -11.562], [4.398, 4.268, -11.378], [0.228, 4.268, -11.378], [3.936, 11.046, -11.377], [8.107, 11.046, -11.377], [2.268, 7.623, -10.227], [6.439, 7.623, -10.227], [6.068, 0.845, -10.228], [1.898, 0.845, -10.228], [6.47, 3.369, -10.18], [2.3, 3.369, -10.18], [1.864, 10.147, -10.18], [6.035, 10.147, -10.18], [2.012, 11.0, -7.791], [6.327, 4.223, -7.791], [2.156, 4.223, -7.791], [6.182, 11.0, -7.791], [2.135, 6.778, -7.834], [6.203, 0.0, -7.835], [6.305, 6.778, -7.834], [2.032, 0.0, -7.835], [4.101, 10.152, -6.612], [4.218, 7.605, -6.619], [4.237, 3.374, -6.612], [4.119, 0.827, -6.62], [-0.07, 10.152, -6.612], [0.048, 7.605, -6.619], [0.067, 3.374, -6.612], [-0.051, 0.827, -6.62], [0.0, 0.003, -4.214], [0.0, 11.004, -4.214], [0.0, 6.781, -4.214], [0.0, 4.226, -4.214], [4.17, 0.003, -4.214], [4.17, 11.004, -4.214], [4.17, 6.781, -4.214], [4.17, 4.226, -4.214], [6.256, 10.169, -3.01], [6.256, 7.615, -3.01], [6.256, 3.392, -3.01], [6.256, 0.837, -3.01], [2.085, 10.169, -3.01], [2.085, 7.615, -3.01], [2.085, 3.392, -3.01], [2.085, 0.837, -3.01], [2.085, 0.003, -0.602], [2.085, 11.004, -0.602], [2.085, 6.781, -0.602], [2.085, 4.226, -0.602], [6.256, 0.003, -0.602], [6.256, 11.004, -0.602], [6.256, 6.781, -0.602], [6.256, 4.226, -0.602], [0.0, 10.169, 0.602], [0.0, 7.615, 0.602], [0.0, 3.392, 0.602], [0.0, 0.837, 0.602], [4.17, 10.169, 0.602], [4.17, 7.615, 0.602], [4.17, 3.392, 0.602], [4.17, 0.837, 0.602], [4.17, 0.003, 3.01], [4.17, 11.004, 3.01], [4.17, 6.781, 3.01], [4.17, 4.226, 3.01], [0.0, 0.003, 3.01], [0.0, 11.004, 3.01], [0.0, 6.781, 3.01], [0.0, 4.226, 3.01], [2.085, 10.169, 4.214], [2.085, 7.615, 4.214], [2.085, 3.392, 4.214], [2.085, 0.837, 4.214], [6.256, 10.169, 4.214], [6.256, 7.615, 4.214], [6.256, 3.392, 4.214], [6.256, 0.837, 4.214], [6.328, -0.018, 6.615], [6.333, 10.983, 6.621], [6.184, 6.759, 6.615], [6.181, 4.206, 6.622], [2.157, -0.018, 6.615], [2.163, 10.983, 6.621], [2.014, 6.759, 6.615], [2.01, 4.206, 6.622], [0.08, 10.135, 7.82], [4.25, 10.135, 7.82], [4.094, 3.36, 7.822], [8.264, 3.36, 7.822], [0.076, 0.81, 7.814], [4.246, 0.81, 7.814], [8.265, 7.585, 7.817], [4.095, 7.585, 7.817], [4.436, 10.952, 10.225], [0.265, 10.952, 10.225], [3.909, 4.173, 10.229], [0.201, 13.492, 10.21], [4.371, 13.492, 10.21], [8.079, 4.173, 10.229], [8.14, 6.713, 10.215], [3.97, 6.713, 10.215], [6.538, 10.153, 11.479], [5.976, 3.37, 11.481], [1.806, 3.37, 11.481], [2.368, 10.153, 11.479], [2.314, 0.768, 11.412], [6.484, 0.768, 11.412], [1.857, 7.548, 11.416], [6.028, 7.548, 11.416], [3.142, 1.386, 13.891], [7.312, 1.386, 13.891], [1.062, 8.175, 13.895], [5.232, 8.175, 13.896], [7.286, 10.09, 14.152], [3.115, 10.09, 14.152], [5.258, 3.305, 14.16], [1.088, 3.305, 14.161], [5.196, 11.821, 14.422], [1.025, 11.821, 14.422], [7.346, 5.036, 14.427], [3.176, 5.036, 14.427], [3.089, 7.518, 15.676], [7.26, 7.518, 15.676], [1.12, 0.744, 15.687], [5.29, 0.744, 15.687], [7.374, 10.035, 17.012], [3.204, 10.035, 17.013], [5.181, 3.262, 17.018], [1.011, 3.262, 17.018], [7.257, 5.144, 17.347], [3.087, 5.144, 17.347], [1.125, 11.917, 17.341], [5.296, 11.917, 17.341], [5.175, 7.036, 17.614], [1.005, 7.036, 17.615], [7.378, 0.257, 17.619], [3.208, 0.257, 17.619], [1.1, 9.565, 18.957], [5.27, 9.565, 18.957], [3.12, 2.789, 18.962], [7.291, 2.789, 18.962], [7.314, 5.35, 20.222], [3.144, 5.35, 20.222], [1.088, 12.126, 20.217], [5.258, 12.126, 20.217], [1.072, 7.244, 20.548], [5.243, 7.244, 20.548], [3.159, 0.464, 20.546], [7.329, 0.464, 20.546], [7.338, 9.131, 20.856], [3.168, 9.131, 20.856], [1.059, 2.353, 20.86], [5.23, 2.353, 20.86], [3.19, 11.688, 22.11], [7.361, 11.688, 22.11], [5.212, 4.912, 22.112], [1.042, 4.912, 22.112], [1.106, 7.423, 23.497], [5.276, 7.423, 23.497], [3.128, 0.645, 23.494], [7.299, 0.645, 23.494], [3.211, 9.327, 23.715], [7.381, 9.327, 23.715], [5.194, 2.549, 23.716], [1.024, 2.549, 23.717]]}}], "notes_on_the_results": {"notes": ["the search could add or remove atoms at the chemical potentials given, as if from a reservoir, and the interface energy includes what that gained; had the two crystals been their only source, with pure elements left over, the same cells would give 0.59 J/m², or less if those elements reacted in turn", "the calculated gap is 0.2 to 0.4 eV narrower than the measured one"]}, "run_times": ["structure search with the learned potential PET-MAD, 2 runs (179 to 188 atoms): 653 to 981 s each on 16 vCPUs (AMD EPYC, Intel Xeon).", "r²SCAN relaxation in our DFT code (188 atoms): 280 s on 60 vCPUs (Intel Xeon).", "r²SCAN single point in our DFT code (188 atoms): 774 s on 60 vCPUs (Intel Xeon)."]}